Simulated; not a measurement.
{"material": "amorphous SiO₂/largely crystalline HfO₂ with an oxide layer of 50% Al and 50% Ra", "family": "dipole layers between amorphous silica and largely crystalline hafnia", "design": {"dopant": "Ra", "codopant": "Al", "share": 50}, "added_cations_1e14_per_cm2": {"Al": 3.63, "Ra": 3.63}, "method": "Learned potentials made this structure. NEP89 quenched the two films, and PET-MAD relaxed them, and then, with every mass set to 25 u, melted the middle of the stack at 5000 K, held it at 3200 K for 4.5 ps, cooled it to 1400 K in 9 ps and then to 100 K, and relaxed it. r²SCAN at 500 eV (PAW, Γ point, dipole correction) then relaxed it for up to 12 steps, towards 0.12 eV/Å. Atoms tagged 0 stayed where the potentials put them, and those tagged 2 moved as one body. The undoped stacks' and crystalline oxides' values were calculated beforehand in the DFT code, with the same PAW files. A threshold shift is the vacuum step of a blank, which is the same stack with a layer of HfO₂, less this stack's.", "check_against_measurements": "This method missed its check: for six elements, differences between mean shifts were 0.32 V off, where 0.25 was allowed and predicting no change gives 0.44. That supports a large change's direction, and not its size. The other quantities are unchecked. Measured with Al alone, in other stacks: +40 mV for each 10¹⁴/cm² (Suarez-Segovia et al., IEEE Electron Device Letters), and +0.12 V for 0.56 nm of its oxide (Zheng et al., IEEE Transactions on Electron Devices, 2022). No measured shift was compared for Ra.", "limits": "There is no silicon channel, gate metal or fixed charge, and the layer was put at the interface by hand. The potentials have no explicit long-range electrostatics. PET-MAD's energies favour large dipoles more than r²SCAN's do, so it probably exaggerates differences between layers. The slab's free faces can set its gap. The melt's height is fixed by an assumed volume for each oxide, which the added thickness mostly repeats.", "note": "This is one small glass. Its step scatters from glass to glass by 0.6 to 1.2 V, depending on the layer, so only the mean of many is a prediction. A state's shares are as the DFT code divides it among the atoms, and another division would give other shares.", "zero_of_the_shifts": "The blank only adds HfO₂ to HfO₂, which should shift nothing, yet its vacuum step lies 0.26 ± 0.05 V from that of the stack with no layer, for an unknown cause. So the zero of these shifts is unsure by about that much, and those from the blank were mostly more negative than the measured ones.", "threshold_shift_of_all_cells_V": {"mean": -0.494, "standard_error": 0.077, "cells": 127, "mean_from_the_stack_with_no_layer": -0.227}, "r2SCAN": {"vacuum_step_hafnia_less_silica_eV": -1.368, "slab_gap_eV": 3.595, "highest_filled_state_shares": {"O": 0.88, "Si": 0.0, "Hf": 0.01, "Al": 0.02, "Ra": 0.09}, "lowest_empty_state_shares": {"O": 0.4, "Si": 0.0, "Hf": 0.6, "Al": 0.0, "Ra": 0.0}, "threshold_shift_V": -0.152, "largest_force_left_eV_per_angstrom": 0.446, "dopants": {"Al": {"effective_coordination_number": 3.78, "oxygen_bond_angstrom": 1.779, "share_of_its_oxygens_on_Si": 0.54, "share_of_its_oxygens_on_Hf": 0.31}, "Ra": {"effective_coordination_number": 5.25, "oxygen_bond_angstrom": 2.782, "share_of_its_oxygens_on_Si": 0.38, "share_of_its_oxygens_on_Hf": 0.56}}, "Si_O_Si_bridges": 43, "oxygens_on_one_Si": 10, "O_O_bonds": 0}, "structure_from_the_learned_potentials": {"cell_angstrom": [10.5, 10.5, 30.0], "elements": "O Si O Si O O O Si O O Si Si O O Si Si O Si O Si O O O O O O Si O O Si Si O Si O O O O O O O O O Si O Si Si Si Si O O O O O O O O Si Si O O O O Si Si O O Si O O O O Si O O Hf O Hf O O O O O O O Hf Hf O Hf O O O O O O O O O O O Hf O Hf O O O Hf Hf O Hf O Hf O O O O Hf O O O O O Hf Hf Hf O Hf O Hf O O O O O Hf Hf O Hf Hf Hf O Hf O Hf O O O Al O O O Ra O O Al Ra Ra O Ra O Al O Al", "tags": "100110101110011100010110001110011100100000011001011110001000101100111110121121111111111222122111222222212111222122212121222111112221211222211122111111111111111111", "positions_angstrom": [[5.869, 0.852, 12.4], [8.084, 5.656, 6.921], [2.458, 1.23, 8.118], [1.844, 2.768, 15.641], [3.664, 6.941, 12.878], [4.621, 7.228, 5.826], [2.514, 2.968, 10.172], [8.967, 0.831, 7.506], [5.139, 6.75, 15.058], [3.638, 10.265, 11.662], [2.854, 3.226, 11.723], [7.81, 8.662, 7.123], [7.625, 8.585, 8.756], [8.184, 6.965, 10.792], [3.047, 6.253, 11.551], [6.752, 9.365, 9.918], [8.011, 5.58, 8.55], [2.859, 3.557, 6.089], [8.404, 7.239, 6.595], [7.824, 6.978, 12.368], [5.014, 1.647, 7.564], [7.738, 10.265, 10.898], [9.659, 3.223, 12.757], [6.356, 9.006, 6.491], [0.539, 3.223, 8.286], [4.599, 8.04, 8.29], [5.888, 2.317, 11.626], [9.015, 4.543, 10.642], [6.276, 6.763, 12.735], [5.016, 5.669, 6.241], [3.93, 6.607, 8.716], [5.777, 8.808, 11.108], [1.233, 7.4, 9.537], [4.095, 6.203, 10.296], [9.648, 1.973, 6.557], [4.716, 5.544, 7.818], [2.839, 3.794, 14.944], [10.43, 6.488, 9.274], [6.643, 5.344, 6.156], [5.637, 10.237, 9.08], [2.336, 6.854, 8.474], [2.965, 3.714, 7.7], [6.07, 1.26, 8.711], [7.077, 3.309, 12.175], [5.063, 7.391, 13.602], [10.417, 3.417, 6.767], [4.815, 8.59, 6.761], [8.8, 9.798, 12.104], [9.85, 0.458, 8.8], [0.985, 0.643, 10.935], [9.399, 0.491, 13.035], [1.97, 2.146, 12.606], [1.774, 7.113, 11.052], [3.967, 4.629, 5.494], [7.546, 1.38, 8.064], [0.984, 8.976, 9.366], [5.094, 9.883, 12.164], [3.644, 0.997, 6.976], [3.87, 9.921, 6.546], [9.304, 4.615, 6.537], [4.442, 2.966, 12.054], [1.226, 3.705, 5.785], [8.971, 5.928, 9.791], [8.539, 4.127, 12.136], [8.76, 9.914, 6.718], [3.258, 1.998, 5.729], [0.133, 10.162, 9.99], [5.099, 9.041, 13.571], [5.981, 2.196, 10.027], [8.275, 8.456, 12.945], [0.532, 2.221, 14.821], [2.073, 2.758, 8.652], [9.888, 4.637, 19.444], [3.188, 8.999, 22.685], [8.391, 3.358, 18.846], [4.928, 10.374, 20.501], [1.436, 7.885, 22.97], [1.439, 7.639, 20.842], [10.067, 10.057, 18.67], [3.197, 2.663, 18.977], [10.288, 7.553, 18.739], [7.031, 4.782, 19.328], [4.699, 5.204, 20.24], [2.672, 1.356, 15.971], [3.196, 1.066, 20.336], [3.173, 6.525, 20.413], [6.575, 7.54, 18.848], [10.187, 10.472, 24.073], [8.435, 4.069, 24.499], [4.934, 4.069, 24.506], [4.957, 4.37, 17.24], [8.438, 1.264, 24.448], [1.439, 9.323, 24.497], [4.901, 7.697, 20.823], [6.586, 2.233, 18.794], [1.763, 5.264, 19.759], [10.186, 8.999, 22.684], [8.435, 9.321, 24.499], [4.936, 6.512, 24.449], [3.188, 5.219, 24.075], [10.183, 1.222, 22.488], [3.188, 10.468, 24.076], [1.433, 6.513, 24.442], [8.402, 2.283, 20.79], [1.432, 1.265, 24.445], [10.104, 0.844, 20.394], [10.367, 6.365, 20.311], [1.324, 3.479, 17.034], [6.687, 10.47, 24.075], [3.189, 3.749, 22.684], [8.435, 2.634, 22.973], [1.405, 10.37, 20.422], [6.682, 3.75, 22.685], [3.188, 1.222, 22.493], [4.937, 9.32, 24.502], [1.224, 3.443, 19.039], [6.681, 6.473, 22.493], [1.529, 9.245, 16.694], [6.684, 9.001, 22.683], [10.137, 2.126, 18.798], [10.186, 6.472, 22.489], [8.435, 7.885, 22.973], [6.685, 5.218, 24.077], [1.429, 9.099, 18.728], [3.178, 10.249, 18.729], [8.456, 8.766, 18.988], [5.046, 9.01, 16.968], [4.819, 8.99, 18.932], [1.439, 4.071, 24.499], [3.188, 6.472, 22.491], [4.94, 1.263, 24.451], [4.981, 2.37, 20.855], [8.438, 6.51, 24.443], [5.071, 3.603, 19.045], [6.501, 6.356, 20.4], [10.187, 3.747, 22.684], [4.936, 7.882, 22.974], [1.438, 2.634, 22.971], [10.187, 5.219, 24.072], [8.304, 3.52, 16.941], [6.677, 0.925, 20.373], [8.393, 10.167, 20.58], [4.935, 2.632, 22.976], [6.685, 1.224, 22.491], [6.74, 10.1, 18.664], [2.55, 4.777, 12.023], [2.094, 10.294, 15.463], [3.141, 7.649, 18.739], [8.446, 5.567, 12.982], [1.709, 10.212, 13.802], [7.304, 6.039, 16.4], [9.91, 9.215, 11.108], [6.84, 0.587, 15.834], [6.619, 9.725, 16.824], [5.23, 2.423, 15.268], [3.002, 6.041, 16.252], [1.373, 2.392, 20.816], [9.265, 1.013, 16.283], [8.086, 8.7, 16.971], [2.139, 0.318, 12.222], [8.465, 7.274, 20.675], [0.111, 1.871, 13.131]]}, "structure_after_r2SCAN": {"cell_angstrom": [10.5, 10.5, 30.0], "elements": "O Si O Si O O O Si O O Si Si O O Si Si O Si O Si O O O O O O Si O O Si Si O Si O O O O O O O O O Si O Si Si Si Si O O O O O O O O Si Si O O O O Si Si O O Si O O O O Si O O Hf O Hf O O O O O O O Hf Hf O Hf O O O O O O O O O O O Hf O Hf O O O Hf Hf O Hf O Hf O O O O Hf O O O O O Hf Hf Hf O Hf O Hf O O O O O Hf Hf O Hf Hf Hf O Hf O Hf O O O Al O O O Ra O O Al Ra Ra O Ra O Al O Al", "tags": "100110101110011100010110001110011100100000011001011110001000101100111110121121111111111222122111222222212111222122212121222111112221211222211122111111111111111111", "positions_angstrom": [[5.82, 0.816, 12.291], [8.084, 5.656, 6.921], [2.458, 1.23, 8.118], [1.087, 3.123, 15.665], [3.655, 7.026, 12.824], [4.621, 7.228, 5.826], [2.519, 2.965, 10.161], [8.967, 0.831, 7.506], [4.974, 6.776, 15.062], [3.537, 10.159, 11.83], [2.876, 3.263, 11.702], [7.81, 8.662, 7.123], [7.625, 8.585, 8.756], [8.142, 6.874, 10.78], [3.058, 6.286, 11.526], [6.685, 9.298, 9.908], [8.011, 5.58, 8.55], [2.859, 3.557, 6.089], [8.404, 7.239, 6.595], [7.807, 6.816, 12.358], [5.014, 1.647, 7.564], [7.676, 10.133, 10.9], [9.7, 3.025, 12.625], [6.356, 9.006, 6.491], [0.539, 3.223, 8.286], [4.599, 8.04, 8.29], [5.889, 2.303, 11.604], [9.086, 4.485, 10.598], [6.265, 6.63, 12.78], [5.016, 5.669, 6.241], [3.93, 6.607, 8.716], [5.658, 8.755, 11.061], [1.229, 7.4, 9.534], [4.112, 6.211, 10.283], [9.648, 1.973, 6.557], [4.716, 5.544, 7.818], [1.808, 4.243, 14.828], [10.43, 6.488, 9.274], [6.643, 5.344, 6.156], [5.637, 10.237, 9.08], [2.336, 6.854, 8.474], [2.965, 3.714, 7.7], [6.07, 1.26, 8.711], [7.115, 3.243, 12.124], [5.058, 7.362, 13.59], [10.417, 3.417, 6.767], [4.815, 8.59, 6.761], [8.709, 9.652, 12.095], [9.85, 0.458, 8.8], [0.893, 0.674, 10.999], [9.095, 0.362, 13.066], [2.046, 2.226, 12.628], [1.764, 7.118, 11.043], [3.967, 4.629, 5.494], [7.546, 1.38, 8.064], [0.984, 8.976, 9.366], [5.063, 9.849, 12.171], [3.644, 0.997, 6.976], [3.87, 9.921, 6.546], [9.304, 4.615, 6.537], [4.477, 3.03, 12.008], [1.226, 3.705, 5.785], [8.987, 5.883, 9.788], [8.604, 3.999, 12.078], [8.76, 9.914, 6.718], [3.258, 1.998, 5.729], [0.112, 10.153, 10.012], [5.234, 8.995, 13.555], [5.968, 2.217, 9.998], [8.273, 8.283, 12.935], [0.034, 2.021, 14.892], [2.073, 2.758, 8.652], [8.478, 5.001, 19.006], [1.775, 9.237, 22.446], [6.992, 3.603, 18.582], [3.55, 10.64, 20.296], [0.023, 8.123, 22.731], [0.018, 7.927, 20.611], [8.677, 10.345, 18.473], [1.799, 2.981, 18.871], [8.857, 7.822, 18.458], [5.681, 5.001, 19.241], [3.288, 5.523, 20.024], [2.127, 1.88, 16.09], [1.823, 1.348, 20.112], [1.752, 6.832, 20.15], [5.237, 7.824, 18.603], [8.774, 10.71, 23.834], [7.022, 4.307, 24.26], [3.521, 4.306, 24.267], [3.571, 4.735, 17.159], [7.025, 1.501, 24.209], [0.026, 9.561, 24.258], [3.485, 7.998, 20.564], [5.185, 2.514, 18.547], [0.313, 5.519, 19.696], [8.773, 9.237, 22.445], [7.022, 9.559, 24.26], [3.523, 6.75, 24.21], [1.775, 5.457, 23.836], [8.77, 1.46, 22.249], [1.775, 10.706, 23.837], [0.02, 6.751, 24.203], [7.022, 2.568, 20.549], [0.019, 1.502, 24.206], [8.726, 1.146, 20.139], [8.967, 6.653, 20.053], [0.166, 3.766, 16.854], [5.274, 10.708, 23.836], [1.776, 3.987, 22.445], [7.022, 2.871, 22.734], [0.04, 10.663, 20.15], [5.269, 3.988, 22.446], [1.775, 1.46, 22.254], [3.524, 9.558, 24.263], [-0.163, 3.748, 18.819], [5.268, 6.711, 22.254], [0.201, 9.967, 16.502], [5.271, 9.239, 22.444], [8.761, 2.426, 18.538], [8.773, 6.709, 22.25], [7.022, 8.122, 22.734], [5.272, 5.456, 23.838], [0.08, 9.464, 18.428], [1.851, 10.555, 18.511], [7.04, 9.094, 18.778], [3.689, 9.281, 16.701], [3.464, 9.285, 18.693], [0.026, 4.309, 24.26], [1.774, 6.71, 22.252], [3.527, 1.501, 24.212], [3.606, 2.619, 20.655], [7.025, 6.748, 24.204], [3.687, 3.912, 18.857], [5.107, 6.639, 20.138], [8.774, 3.985, 22.445], [3.523, 8.12, 22.735], [0.025, 2.871, 22.732], [8.774, 5.457, 23.833], [6.967, 3.782, 16.667], [5.268, 1.215, 20.128], [6.982, 10.471, 20.355], [3.522, 2.87, 22.737], [5.272, 1.462, 22.252], [5.316, 10.39, 18.427], [2.596, 4.814, 11.998], [1.152, 11.033, 15.47], [1.721, 7.95, 18.457], [8.486, 5.434, 12.944], [1.262, 10.629, 13.756], [7.273, 6.421, 16.251], [9.889, 9.184, 11.112], [5.568, 0.912, 15.607], [5.263, 10.031, 16.537], [4.504, 3.153, 15.172], [2.431, 6.632, 15.844], [-0.081, 2.65, 20.594], [8.125, 1.107, 15.926], [6.787, 9.108, 16.755], [2.114, 0.455, 12.259], [7.074, 7.574, 20.467], [-0.046, 1.566, 13.14]]}, "run_times": ["melt and quench of 2 cells with the learned potential PET-MAD, 64 runs (162 atoms): 1,942 to 4,843 s each on 4 vCPUs (AMD EPYC, Intel Xeon).", "r²SCAN relaxation, 128 runs (162 atoms): 213 to 3,487 s each on 16 vCPUs (AMD EPYC, Intel Xeon).", "HSE06 single point, 4 runs (162 atoms): 489 to 642 s each on 16 vCPUs (AMD EPYC)."]}